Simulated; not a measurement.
{"formula": "Ba7In13", "space_group": "P-3m1", "property": "relaxed structure and formation energy", "method": {"name": "r²SCAN", "program": "dft", "known_error": "On alloys and other crystals with few anions or none in our tests, it missed measured formation enthalpies by 0.05 eV per atom and volumes by 1.5% on average. Its competing phases and elements may have used any of our builds. Put on one zero, their energies agreed within 0.13 meV per atom in nine of ten, but about one magnetic run in fifty ended in another state."}, "notes": ["A learned potential took the relaxation's first steps, and DFT finished it. No distortion of lower symmetry was looked for, except any that an order of spins or orbitals brings, so the crystal may be unstable against one.", "The hull is built from a list of measured and predicted phases of these elements, in the same method. Most of those were relaxed by a learned potential and then loosely by DFT, which in a few left the potential's cell as it was.", "The states at the Fermi level are averaged over about 0.1 eV.", "A label such as Ba1 counts that element's sites, in the structure's order.", "The formation energy is relative to bcc Ba and tetragonal In.", "Our list of phases has no other structure of this formula, so none was compared."], "structure": {"cell": {"a": 6.435, "c": 18.046}, "sites": [["Ba", "1a", 0, 0, 0], ["Ba", "2c", 0, 0, 0.3925], ["Ba", "2d", "1/3", "2/3", 0.1092], ["Ba", "2d", "1/3", "2/3", 0.3205], ["In", "2d", "1/3", "2/3", 0.6516], ["In", "2d", "1/3", "2/3", 0.9152], ["In", "3f", 0.5, 0, 0.5], ["In", "6i", 0.1591, 0.8409, 0.7875]], "relaxed_in": "r²SCAN", "before_relaxation": {"source": "a guess, made by putting other elements into another crystal's structure, and relaxing or resizing it with learned potentials", "space_group": "P-3m1", "cell": {"a": 6.432, "c": 18.018}, "sites": [["Ba", "1a", 0, 0, 0], ["Ba", "2c", 0, 0, 0.3913], ["Ba", "2d", "1/3", "2/3", 0.1083], ["Ba", "2d", "1/3", "2/3", 0.3214], ["In", "2d", "1/3", "2/3", 0.6501], ["In", "2d", "1/3", "2/3", 0.9153], ["In", "3f", 0.5, 0, 0.5], ["In", "6i", 0.1591, 0.8409, 0.7875]]}}, "values": {"formation_energy_eV_per_atom": -0.591, "energy_above_hull_meV_per_atom": 57, "cohesive_energy_eV_per_atom": 2.86, "band_gap_eV": 0.0, "states_at_fermi_level_per_eV_per_atom": 0.48, "unenhanced_sommerfeld_coefficient_mJ_per_K2_per_mol_of_atoms": 1.14, "density_g_per_cm3": 6.3, "volume_Å3_per_atom": 32.35, "magnetic_order": "none", "dimensions_of_bonding": 3, "is_polar": false, "nearest_neighbours_Å": {"In–In": 3.01, "Ba–In": 3.5}, "neighbours": {"Ba1": "12 In (6 at 4.02 and 6 at 4.23 Å) and 6 Ba at 4.21 Å", "Ba2 and Ba4": "12 In at 3.70 to 3.80 Å and 4 Ba at 3.81 to 3.94 Å", "Ba3": "10 In (1 at 3.50, 6 at 3.72 and 3 at 3.74 Å) and 4 Ba (1 at 3.81 and 3 at 4.21 Å)", "In1": "6 In (3 at 3.13 and 3 at 3.31 Å) and 6 Ba (3 at 3.75 and 3 at 3.80 Å) [icosahedron]", "In2": "3 In at 3.01 Å and 7 Ba (1 at 3.50, 3 at 3.74 and 3 at 4.02 Å)", "In3": "6 In (4 at 3.22 and 2 at 3.31 Å) and 6 Ba (2 at 3.73 and 4 at 3.76 Å) [icosahedron]", "In4": "6 In at 3.01 to 3.36 Å and 6 Ba (5 at 3.70 to 3.76 and 1 at 4.23 Å) [icosahedron]"}, "lowest_mixture_of_other_formulas": [{"formula": "BaIn2", "space_group": "Imma", "share_of_atoms": 0.9, "formation_energy_eV_per_atom": -0.655, "structure_is_from": "the Materials Project"}, {"formula": "BaIn", "space_group": "Cmcm", "share_of_atoms": 0.1, "formation_energy_eV_per_atom": -0.579, "structure_is_from": "the Materials Project"}], "energy_above_that_mixture_meV_per_atom": 57}, "notes_on_the_results": {"notes": ["The relaxed crystal is itself among the listed phases, one built by analogy with a form of Ba₇Al₁₃.", "No moments survive from a start with parallel spins."]}, "run_times": {"relaxation_and_ground_state": ["The learned potential PET-MAD, first guess at the structure, which DFT may not use (20 atoms): 17 s on 4 vCPUs (AMD EPYC).", "r²SCAN single point, 2 runs (20 atoms): 21 s (72 k-points, light settings) and 65 s (36 k-points, spin-polarised) on 4 vCPUs (Intel Xeon).", "r²SCAN single point, 2 runs (20 atoms): 14 s (144 k-points) and 26 s (72 k-points, spin-polarised, light settings) on 16 vCPUs (Intel Xeon).", "r²SCAN relaxation (20 atoms, 72 k-points, 4 steps): 26 s on 16 vCPUs (Intel Xeon).", "r²SCAN single point with band energies (20 atoms, 72 k-points, bands at 57 k-points): 40 s on 16 vCPUs (Intel Xeon).", "Together these used 35 vCPU-minutes."]}}